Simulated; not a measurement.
{"formula": "C12H26Br2CaN6O8", "space_group": "P-1", "property": "spin–orbit splittings at the band edges", "method": {"name": "r²SCAN with spin–orbit coupling", "program": "dft", "known_error": "In our tests on 11 semiconductors with no atom heavier than tellurium, r²SCAN's split-off energies were typically 5% under the measured ones (in Carrier and Wei, arXiv:cond-mat/0403409), while its gaps are usually too narrow, and its spin splittings have had only one test against measurement (Sakano et al., arXiv:1205.3005)."}, "notes": ["The bands, and so the gap, were made self-consistent with spin–orbit coupling, with no atom moved.", "The crystal has an inversion, which with time reversal keeps every level twofold, so no band's spins are split.", "Coordinates of k are in the reciprocal axes of the conventional cell.", "The remaining notes are on the crystal's structure and ground state.", "The gap in r²SCAN+rVV10 is typically 20 to 30% too narrow, by our tests."], "values": {"r²SCAN_gap_without_the_coupling_eV": 4.63, "r²SCAN_gap_with_the_coupling_eV": 4.63, "valence_top_at": "zone-boundary point k = (0.5, 0, 0)", "conduction_bottom_at": "Γ", "valence_spin_splitting_meV": 0, "valence_spin_splitting_coefficient_α_eV_Å": 0, "conduction_spin_splitting_meV": 0, "conduction_spin_splitting_coefficient_α_eV_Å": 0}, "structure": {"cell": {"a": 4.792, "b": 9.822, "c": 11.774, "alpha": 94.81, "beta": 97.2, "gamma": 101.99}, "sites": [["Ca", "1a", 0, 0, 0], ["C", "2i", 0.1214, 0.3221, 0.4648], ["C", "2i", 0.1635, 0.7241, 0.7012], ["C", "2i", 0.2793, 0.8083, 0.6242], ["C", "2i", 0.4384, 0.0579, 0.8152], ["C", "2i", 0.4479, 0.0825, 0.356], ["C", "2i", 0.4794, 0.9371, 0.306], ["O", "2i", 0.2067, 0.2346, 0.0687], ["O", "2i", 0.1732, 0.0282, 0.8223], ["O", "2i", 0.2382, 0.6215, 0.9613], ["O", "2i", 0.3633, 0.9218, 0.1016], ["N", "2i", 0.0897, 0.3571, 0.3564], ["N", "2i", 0.0981, 0.7784, 0.5203], ["N", "2i", 0.1989, 0.8372, 0.3004], ["H", "2i", 0.0388, 0.8756, 0.2538], ["H", "2i", 0.079, 0.2999, 0.0601], ["H", "2i", 0.1508, 0.8202, 0.3847], ["H", "2i", 0.2309, 0.4287, 0.3213], ["H", "2i", 0.2096, 0.7422, 0.2595], ["H", "2i", 0.2941, 0.6065, 0.0415], ["H", "2i", 0.2381, 0.7161, 0.7899], ["H", "2i", 0.3006, 0.3713, 0.5305], ["H", "2i", 0.2855, 0.1149, 0.2969], ["H", "2i", 0.3977, 0.284, 0.0564], ["H", "2i", 0.2471, 0.536, 0.9146], ["H", "2i", 0.3612, 0.0706, 0.4372], ["H", "2i", 0.3582, 0.0999, 0.6386], ["Br", "2i", 0.4581, 0.4089, 0.7783]], "relaxed_in": "r²SCAN+rVV10", "starting_structure": "a measured one from the Crystallography Open Database"}, "ground_state": {"method": "r²SCAN+rVV10", "program": "dft", "energy_above_hull_meV_per_atom": 115, "magnetic_order": "none"}, "notes_on_the_results": {"notes": ["Without the coupling, neither edge is a threefold level that lies clear of the other bands, so no split-off energy is given."]}, "run_times": {"this_property": ["r²SCAN single point, 2 runs (55 atoms): 11 s (20 k-points) and 46 s (84 k-points) on 16 vCPUs.", "r²SCAN single point with band energies, 3 runs (55 atoms, 20 k-points): from 14 s (bands at 15 k-points) to 28 s (bands at 98 k-points) on 16 vCPUs (AMD EPYC), summing to 60 s.", "r²SCAN+SOC single point with band energies (55 atoms, 20 k-points, with a search for the band edges over many further k-points): 41 s on 16 vCPUs (AMD EPYC).", "Together these used 42 vCPU-minutes."]}}